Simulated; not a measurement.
{"film": "amorphous InGaZnO₄ of low density (4.75 g/cm³)", "defect": "one added H", "method": "Plane-wave PAW DFT in VASP 6.6.1, with the potentials In_d, Ga_d_GW, Zn, O and H, at 450 eV, in a periodic amorphous cell of about 72 metal atoms, made self-consistent at the one k-point (¼, ¼, ¼). Each run begins with a rough one in PBEsol, which in a charged cell gives a BRMIX warning, as it starts from neutral atoms. Every run is a single point at a structure that r²SCAN relaxed in our DFT code, in a cell that a learned potential had quenched. A defect's structure is a minimum from a search about one site. It needn't be the lowest there, nor its charge the stable one. The cell has one defect for about 100 O, and a uniform background cancels any charge. Its O are matched to the perfect film's by the least movement, which also names any vacant site, and a distance from the defect is from the nearest of that site and its H. r²SCAN and LAK are meta-GGAs, and HSE06 is a screened hybrid. A quadrupole coupling, as NMR sees it, is C_Q = eQV_zz/h, where V_zz is the largest principal value in size of the electric field gradient at the nucleus, with the atoms at rest and no spin. η is that tensor's asymmetry, from 0 to 1, and near 1 the sign of C_Q means little. Q is 2.85783 for ²H, −25.58 for ¹⁷O, 772 for ¹¹⁵In, 107 for ⁷¹Ga and 122 for ⁶⁷Zn, in mb (Pyykkö, Mol. Phys. 116, 1328, 2018), the last good to 8%. The cores are frozen, so their polarisation is left out. The atoms described are any H, any hydroxyl's O, the nearest metal to any H on metal and, where electrons are trapped, the nearby metal or pair of metals whose spheres gain most s electrons in r²SCAN. Beside an H, those must also match the metals that hold the electrons in our DFT code. If that leaves no O or no metal, the most changed one is added, which is that within 4 Å whose 1s level the defect moves most, up or down. In, Ga and Zn count as bonded to O within 2.65, 2.35 and 2.5 Å, and to H within 2.45, 2.2 and 2.25, and H to O within 1.3.", "film's_making": "The film is modelled by 8 cubic, periodic and stoichiometric cells of 168 atoms, with no surface and no hydrogen of their own. A learned potential cooled each from a melt, at 10 K/ps from 1,900 to 700 K, in a swollen box that it then released, which left it less dense, with wider voids. r²SCAN relaxed the cells to zero pressure, though a cube keeps a shear stress of about 1 GPa, and aged them: it put a vacancy (neutral, and +2) or a proton at each O, or a hydride beside each metal atom, relaxed, undid that and relaxed again, and kept any form that was over 0.04 eV lower with no O–O or metal–metal bond. A wider search can still find lower ones. A sputtered or ALD film isn't made so, and its structure may differ.", "known_errors": "Against PySCF's r²SCAN with all electrons in 11 small molecules, the gradients at In, Ga and Zn were on average 10 to 12% too small with the usual potentials, and 2 to 4% with semicore ones, which free the next s and p shells. With either they were about 4% too small at O, and 3% too large at H. In four cells of amorphous InGaZnO₄, semicore potentials raised In's by 10%, Ga's by 9% and Zn's by 4%. No value here is corrected for that. In five defects' cells with the usual potentials, a cutoff of 600 eV or four k-points moved an element's in r²SCAN by under 1% on average. No larger cell was tried, and no second code has repeated a film.", "lab_check": "Against seven measured couplings of Zn, Ga and O in crystalline oxides and hydroxides, r²SCAN's median miss was 20%, which misses our bar of 15%, LAK's 20% and HSE06's 18%. r²SCAN's were 20 to 26% too small at three Ga, 43% at the one Zn, and up to 17% too large at three O. With semicore potentials, which we tried afterwards, its median miss was 18%. We found none at In or H, or in a film.", "series": "Quadrupole couplings: added H atoms in amorphous InGaZnO₄ of low density (4.75 g/cm³)", "cell": {"name": "cell 3, site 133", "atoms_with_no_defect": "In24 Ga24 Zn24 O96", "side_Å": 13.65, "film's_density_g/cm³": 4.75}, "charge": "+1", "hydrogen_is": "a hydroxyl", "atoms_within_4_Å_of_the_defect_or_described_below,_by_their_numbers_in_this_cell,_xyz_in_Å": "H 168: 0.00 0.00 0.00; O 87: -0.82 -0.28 0.44; O 98: 0.58 2.33 0.31; Zn 57: -1.24 -2.24 -0.49; In 1: -1.55 2.04 0.62; In 12: -0.19 -0.54 2.59; O 107: 1.66 0.40 2.23; O 133: 2.79 -1.56 0.46; O 154: 0.49 -3.18 -0.35; Ga 44: 1.22 2.23 2.09; O 102: -0.50 1.72 2.90; O 77: -1.85 2.49 -1.44; Ga 33: 1.71 -2.96 1.03; O 72: 0.86 -2.40 2.57; O 101: -3.26 -0.22 -1.63; Ga 40: 3.22 -0.44 1.85; O 80: -2.17 -1.35 2.84; O 106: -1.73 -2.40 -2.42", "about_this_form": ["The film doesn't go back once this defect is undone, so its changes include a lasting rearrangement."], "nuclei": [{"nucleus": "²H of atom 168", "is": "a hydroxyl's H", "neighbours_(and_how_many_O_each_metal_has)": "nearest O at 0.973 and 2.42 Å; its O has Zn at 2.21 Å (4 O), In at 2.26 Å (6 O), In at 2.43 Å (6 O)", "C_Q_MHz": {"r²SCAN": 0.283, "LAK": 0.283, "HSE06": 0.285}, "η": {"r²SCAN": 0.02, "LAK": 0.02, "HSE06": 0.02}}, {"nucleus": "¹⁷O of atom 87", "is": "a hydroxyl's O", "neighbours_(and_how_many_O_each_metal_has)": "Zn at 2.21 Å (4 O), In at 2.26 Å (6 O), In at 2.43 Å (6 O); H at 0.973 Å", "from_the_defect_Å": 0.97, "in_the_perfect_film": "Zn at 1.97 Å (4 O), In at 2.03 Å (4 O), In at 2.15 Å (6 O)", "moved_from_there_Å": 0.27, "in_the_perfect_film_in_r²SCAN": {"C_Q_MHz": 6.44, "η": 0.55}, "C_Q_MHz": {"r²SCAN": -5.39, "LAK": -5.67, "HSE06": -5.36}, "η": {"r²SCAN": 0.5, "LAK": 0.45, "HSE06": 0.5}}, {"nucleus": "⁶⁷Zn of atom 57", "is": "the most changed metal within 4 Å", "neighbours": "O at 1.94, 1.96, 2.00 and 2.21 Å; nearest metal Ga at 3.08 Å", "from_the_defect_Å": 2.61, "in_the_perfect_film": "O at 1.97, 1.99, 2.00 and 2.02 Å; nearest metal Ga at 3.15 Å", "moved_from_there_Å": 0.09, "in_the_perfect_film_in_r²SCAN": {"C_Q_MHz": 11.0, "η": 0.21}, "C_Q_MHz": {"r²SCAN": -14.4, "LAK": 14.7, "HSE06": 14.9}, "η": {"r²SCAN": 0.99, "LAK": 0.99, "HSE06": 1.0}}], "other_atoms_within_4_Å": {"columns": "the atom (and its neighbours), its distance from the defect in Å, C_Q in MHz in the perfect film in r²SCAN, the same here in r²SCAN, LAK and HSE06, and η here in r²SCAN", "rows": ["O 98 (In2Ga) 2.42 5.48 3.82 3.65 3.89 0.20", "In 1 (6 O, was 4 O) 2.63 385 -161 -158 -171 0.41", "In 12 (6 O) 2.65 98 -147 -147 -154 0.81", "O 107 (InGa2) 2.81 5.29 4.91 4.47 5.16 0.50", "O 133 (Ga2Zn) 3.23 4.48 4.02 3.66 4.18 0.33", "O 154 (Ga2Zn) 3.24 5.82 5.88 5.37 6.05 0.17", "Ga 44 (5 O) 3.29 -14.6 16.5 16.6 16.8 0.51", "O 102 (In2GaZn, was InGaZn) 3.41 3.82 3.19 3.08 3.20 0.67", "O 77 (In2Ga) 3.42 5.92 6.20 5.76 6.41 0.18", "Ga 33 (4 O) 3.57 -4.1 4.2 4.3 4.4 0.99", "O 72 (In2Ga) 3.62 5.12 5.12 4.78 5.31 0.35", "O 101 (Ga3) 3.65 4.86 5.10 4.74 5.28 0.19", "Ga 40 (4 O) 3.73 -8.9 6.5 6.4 6.7 0.95", "O 80 (In2GaZn) 3.82 -2.96 -2.74 -2.59 -2.90 0.91", "O 106 (Ga2Zn) 3.82 5.86 5.84 5.31 6.03 0.37"]}, "run_times": ["r²SCAN ground state, with core levels and field gradients, in VASP, 2 runs (168 to 169 atoms): 514 to 928 s each on 16 vCPUs (AMD EPYC, Intel Xeon).", "LAK ground state, with core levels and field gradients, in VASP (169 atoms): 1,211 s on 16 vCPUs (Intel Xeon).", "HSE06 ground state, with core levels and field gradients, in VASP (169 atoms): 2,987 s on 16 vCPUs (AMD EPYC)."]}